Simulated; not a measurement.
{"formula": "Ra2ScWO6", "space_group": "R-3m", "property": "relaxed structure and formation energy", "method": {"name": "r²SCAN+U (U = 3 eV on W)", "program": "dft", "known_error": "On oxides and halides with a U in our tests, it missed measured formation enthalpies by 0.03 eV per atom and volumes by 1% on average."}, "notes": ["A learned potential took the relaxation's first steps, and DFT finished it. No distortion of lower symmetry was looked for, except any that an order of spins or orbitals brings, so the crystal may be unstable against one.", "The values with spin–orbit coupling rest on a further run, with no atom moved and the spins started along c. All the others leave it out.", "The hull is built from a list of measured and predicted phases of these elements, in the same method. Most of those were relaxed by a learned potential and then loosely by DFT, which in a few left the potential's cell as it was.", "The energies of the metals with a U, and of O₂, F₂ and Cl₂, each have a shift that is fitted to measured formation enthalpies.", "The formation energy is relative to bcc Ra, hcp Sc (ferromagnetic in r²SCAN, unlike the real metal; the moments lower that metal by about 40 meV per Sc atom), W's fitted energy and O₂'s fitted energy.", "Nearly all the compounds of Ra from which the hull is built are copies of like elements' compounds, so a missing competing phase is likelier than usual.", "Radium has no stable isotope, so this crystal is radioactive.", "Its gap is called direct or indirect in the zone of the magnetic cell, which is twice as large as the crystal's primitive cell and folds its bands.", "The formation energy isn't corrected for spin–orbit coupling.", "The gap in r²SCAN+U may be too narrow, but a U on Mo or W can also open a gap in a crystal that is really a metal.", "The magnetic orders were compared without spin–orbit coupling, which is strong on W, and can change which is lowest.", "r²SCAN+U can choose the wrong magnetic order, or give one to a crystal that really has none.", "A U can give moments to a compound with one d electron that really has none, as it does the metal SrVO₃, and VO₂, whose ions really pair.", "With a U, an order of the d orbitals can distort a crystal far more than it really does."], "caution": "Some of these results are doubtful; see the notes after them.", "structure": {"cell": {"a": 5.902, "c": 14.219}, "sites": [["Ra", "6c", 0, 0, 0.2513], ["Sc", "3a", 0, 0, 0], ["W", "3b", 0, 0, 0.5], ["O", "18h", 0.1618, 0.8382, 0.579]], "relaxed_in": "r²SCAN+U (U = 3 eV on W)", "before_relaxation": {"source": "a guess, made by putting other elements into another crystal's structure, with its cell estimated from like compounds, by learned potentials and a fit to DFT's volumes", "space_group": "Fm-3m", "cell": {"a": 8.321}, "sites": [["Ra", "8c", 0.25, 0.25, 0.25], ["Sc", "4a", 0, 0, 0], ["W", "4b", 0.5, 0.5, 0.5], ["O", "24e", 0.2594, 0, 0]]}}, "values": {"formation_energy_eV_per_atom": -3.08, "energy_above_hull_meV_per_atom": 0, "band_gap_eV": 0.84, "gap_is_direct": false, "least_direct_gap_eV": 1.25, "density_g_per_cm3": 9.02, "volume_Å3_per_atom": 14.3, "magnetic_order": "antiferromagnetic", "kind_of_order_is_decided_in_this_method": true, "net_moment_μB_per_formula_unit": 0.0, "band_gap_with_spin_orbit_eV": 0.76, "dimensions_of_bonding": 3, "is_polar": false, "nearest_neighbours_Å": {"W–O": 2.0, "Sc–O": 2.15, "Ra–O": 2.91}, "neighbours": {"Ra": "12 O (3 at 2.91, 3 at 2.93 and 6 at 2.95 Å) [RaO₁₂ cuboctahedron]", "Sc": "6 O at 2.15 Å [ScO₆ octahedron]", "W": "6 O at 2.00 Å [WO₆ octahedron]", "O": "1 W at 2.00 Å, 1 Sc at 2.15 Å (W–O–Sc 179°) and 4 Ra (1 at 2.91, 1 at 2.93 and 2 at 2.95 Å)"}, "shortest_distances_of_other_pairs_Å": {"Ra–W": 3.54, "Ra–Sc": 3.57}, "lowest_mixture_of_other_formulas": [{"formula": "Ra2WO5", "space_group": "Pnma", "share_of_atoms": 0.667, "formation_energy_eV_per_atom": -2.834, "structure_is_by_analogy": true}, {"formula": "Ra3Sc4O9", "space_group": "R-3m", "share_of_atoms": 0.178, "formation_energy_eV_per_atom": -3.526, "structure_is_by_analogy": true}, {"formula": "Sc2O3", "space_group": "Ia-3", "share_of_atoms": 0.139, "formation_energy_eV_per_atom": -3.946, "structure_is_from": "the Materials Project"}, {"formula": "W", "share_of_atoms": 0.017}], "energy_above_that_mixture_meV_per_atom": -16}, "notes_on_the_results": {"notes": ["The crystal's relaxation began in space group Fm-3m with 10 atoms in the primitive cell, and didn't keep that symmetry.", "Through its 12 O, Ra shares faces with 6 Ra, 4 Sc and 4 W, and corners with 12 Ra. Through its 6 O, Sc shares faces with 8 Ra, and corners with 6 W. Through its 6 O, W shares faces with 8 Ra, and corners with 6 Sc.", "No other structure of this formula was found to lie lower.", "The lowest calculated mixture of competing phases rests on the fitted energy of W, with which that metal's compounds are usually off by 0.1 eV for each of its atoms, and seldom by over 0.3. Alloys and other metal-rich compounds of W are left out in r²SCAN+U, and one of them might lower the mixture.", "Occupations of the d shells' natural orbitals, out of 1 for each spin, with U = 3 eV on W: W, majority 0.95, 0.37 × 2, 0.31 × 2 and minority 0.36 × 2, 0.28 × 2, 0.23.", "The electrons with a U may settle in several states, and this is the lowest that a search found in this cell. The orbitals with a U have less symmetry than the starting structure, and the atoms were free to follow."]}, "run_times": {"relaxation_and_ground_state": ["The learned potential PET-MAD, first guess at the structure, which DFT may not use (10 atoms): 13 s on 4 vCPUs (AMD EPYC).", "r²SCAN+U single point, 17 runs: from 10 s (10 atoms, 4×4×4 k-mesh, spin-polarised) to 52 s (10 atoms, 400 k-points, spin-polarised) on 4 vCPUs (Intel Xeon), summing to 6.8 min.", "r²SCAN+U single point, 2 runs (20 atoms, spin-polarised, light settings): 19 s (64 k-points) and 30 s (54 k-points) on 16 vCPUs (Intel Xeon).", "r²SCAN+U search for the lowest filling of the orbitals, 3 runs (spin-polarised, light settings): from 21 s (20 atoms, 15 k-points) to 92 s (10 atoms, 16 k-points) on 4 vCPUs (Intel Xeon), summing to 3.3 min.", "r²SCAN+U relaxation (10 atoms, 5×5×5 k-mesh, spin-polarised, 7 steps): 1.9 min on 4 vCPUs (Intel Xeon).", "r²SCAN+U relaxation, 5 runs (spin-polarised): from 16 s (10 atoms, 7×7×7 k-mesh, 2 steps) to 3.3 min (10 atoms, 5×5×5 k-mesh, 16 steps) on 16 vCPUs (Intel Xeon), summing to 6.0 min.", "r²SCAN+U single point with band energies, 5 runs (20 atoms, spin-polarised): from 29 s (50 k-points, bands at 13 k-points) to 64 s (200 k-points, bands at 35 k-points) on 16 vCPUs (Intel Xeon), summing to 4.4 min.", "r²SCAN+U+SOC single point with band energies (20 atoms, 50 k-points, bands at 13 k-points): 4.7 min on 16 vCPUs (Intel Xeon).", "Together these used 5.0 vCPU-hours."]}}